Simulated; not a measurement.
{"formula": "Au4Ga3Sn3", "space_group": "P3m1", "property": "Bader charges", "method": {"name": "r²SCAN, with Bader's analysis of the density", "program": "our DFT code", "known_error": "In our tests on over 100 crystals, our DFT code's and VASP's mean charges of an element differed by 0.01 e in the median, and by about 0.3 e at most, in perchlorates, where our DFT code's match a calculation with all the electrons."}, "notes": ["Sites are numbered by element in the order of the structure's list, and are given only where an element's atoms differ by 0.05 e or more.", "A Bader charge is not an oxidation state: in a salt it's usually smaller, and in an alloy it also counts how the atoms share the space.", "Our own script averages the atoms' charges, and gives any maximum of the density on a bond between two like atoms of a non-metal or metalloid to those atoms.", "Electrons between the atoms, as in an electride, count as an atom's unless the density has a maximum there.", "The values leave out spin–orbit coupling."], "structure": {"cell": {"a": 4.367, "c": 13.01}, "sites": [["Au", "1a", 0, 0, 0], ["Au", "1a", 0, 0, 0.224], ["Au", "1b", "1/3", "2/3", 0.4887], ["Au", "1b", "1/3", "2/3", 0.7097], ["Ga", "1a", 0, 0, 0.4224], ["Ga", "1a", 0, 0, 0.7786], ["Ga", "1b", "1/3", "2/3", 0.2909], ["Sn", "1b", "1/3", "2/3", 0.9191], ["Sn", "1c", "2/3", "1/3", 0.1194], ["Sn", "1c", "2/3", "1/3", 0.5967]], "relaxed_in": "r²SCAN", "starting_structure": "a calculated one, made by putting other elements into a structure from the Materials Project or the Crystallography Open Database and relaxing it with the learned potential PET-OMat"}, "values": {"mean_charges_e": {"Au": -0.92, "Ga": 0.56, "Sn": 0.67}, "charges_of_unlike_sites_e": {"Au1": -0.9, "Au2": -0.95, "Au3": -0.94, "Au4": -0.9, "Ga1": 0.59, "Ga2": 0.49, "Ga3": 0.58}, "mean_basin_volumes_Å3": {"Au": 24.6, "Ga": 17.0, "Sn": 21.9}}, "ground_state": {"method": "r²SCAN", "program": "our DFT code", "energy_above_hull_meV_per_atom": 15, "magnetic_order": "none"}, "run_times": {"this_property": ["Our DFT code, r²SCAN single point with Bader charges (10 atoms, 484 k-points): 42 s on 4 vCPUs (AMD EPYC)."]}}